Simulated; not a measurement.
{"formula": "Al3O4F", "space_group": "Cc", "property": "band gap", "method": {"name": "HSE06, without phonons or spin–orbit coupling, but for the values that name the coupling", "program": "dft"}, "structure": {"cell": {"a": 9.597, "b": 4.775, "c": 6.665, "beta": 110.49}, "sites": [["Al", "4a", 0, 0.006, 0], ["Al", "4a", 0.1029, 0.489, 0.2036], ["Al", "4a", 0.3559, 0.0183, 0.2694], ["O", "4a", 0.0619, 0.3396, 0.4364], ["O", "4a", 0.1775, 0.1646, 0.1465], ["O", "4a", 0.3996, 0.1667, 0.5461], ["O", "4a", 0.4828, 0.3096, 0.2388], ["F", "4a", 0.287, 0.3383, 0.8327]], "relaxed_in": "r²SCAN", "starting_structure": "a calculated one from the Alexandria database"}, "values": {"band_gap_eV": 7.4, "gap_type": "direct", "valence_top_at": "Γ", "conduction_bottom_at": "Γ", "least_direct_gap_eV": 7.4, "band_gap_with_spin_orbit_eV": 7.4}, "ground_state": {"method": "r²SCAN", "program": "dft", "energy_above_hull_meV_per_atom": 74, "band_gap_eV": 6.36, "magnetic_order": "none"}, "notes_on_the_results": {"notes": ["Spin–orbit coupling doesn't change the gap in r²SCAN on this structure, and so is taken not to change HSE06's."], "on_the_method": {"known_error": "In our tests on 19 crystals other than halides to which it gave over 6 eV, HSE06 missed the measured gap, mostly an edge of absorption, by 0.65 eV on average, and was usually too narrow."}}, "run_times": {"this_property": ["HSE06 single point with band energies (16 atoms, 45 k-points, bands at 6 k-points): 16 s on 16 vCPUs (AMD EPYC).", "r²SCAN+SOC single point with band energies (16 atoms, 72 k-points, with a search for the band edges over many further k-points): 21 s on 16 vCPUs (AMD EPYC).", "Together these used 9.9 vCPU-minutes.", "Of these, the runs added for a study of the band edges with spin–orbit coupling (methods run: r²SCAN+SOC) used 5.6 vCPU-minutes.", "A calculation may also rest on runs that weren't added for it."]}}